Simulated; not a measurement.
{"formula": "Cu0.5Ag0.5AlTe2", "space_group": "I-42d", "property": "random alloy", "of": {"alloy": "Cu1-xAgxAlTe2", "x": 0.5}, "method": {"name": "r²SCAN+rVV10 on a special quasirandom cell of 96 atoms, at 0 K and without the entropy of mixing; the gap is HSE06's without spin–orbit coupling, self-consistent on one k-point, plus what a dense mesh adds in the end members, and with degenerate band edges averaged", "program": "The DFT code, and icet 4.0 for the arrangement", "known_error": "In our tests on 14 alloys of tetrahedral semiconductors, the gap (with spin–orbit coupling, where that was calculated) was on average 0.2 eV narrower than the measured one (mostly at low temperature); outside the nitrides the bowing was on average 0.1 eV off, and usually too small; and six alloys' interaction parameters lay on average 0.03 eV from those fitted to phase diagrams, usually above."}, "notes": ["A point with no name holds a band edge of an end member, and in the alloy may lie on a valley's slope.", "The gap with spin–orbit coupling is HSE06's, less the 0.15 eV that the coupling takes from the end members' gaps in r²SCAN+rVV10, in proportion.", "The distances are means over each shared site's 4 nearest atoms.", "The formation energy is relative to fcc Ag, fcc Cu, fcc Al and trigonal Te.", "Coordinates of k are in the reciprocal axes of the conventional cell."], "structure": {"cell": {"a": 6.16, "c": 12.054}, "sites": [[{"Cu": 0.5, "Ag": 0.5}, "4a", 0, 0, 0], ["Al", "4b", 0, 0, 0.5], ["Te", "8d", 0.2558, 0.25, 0.125]], "relaxed_in": "r²SCAN+rVV10", "starting_structure": "one between the relaxed CuAlTe2 and AgAlTe2, both begun in the structure of CuAlTe2, which is a calculated one from the Materials Project"}, "values": {"band_gap_eV": 2.15, "band_gap_with_spin_orbit_eV": 2.0, "gap_type": "direct", "valence_top_at": "Γ", "conduction_bottom_at": "Γ", "gaps_to_the_conduction_edge_at_other_points_eV": {"zone-boundary point k = (0.5, 0.5, 0)": 2.45, "near k = (0.06, 0, 1)": 2.61}, "bowing_at_this_x_eV": 0.18, "end_members_gaps_in_this_structure_eV": {"CuAlTe2": 2.27, "AgAlTe2": 2.12}, "mixing_energy_meV_per_atom": 5.7, "interaction_parameter_eV_per_shared_site": 0.092, "formation_energy_eV_per_atom": -0.392, "density_g_per_cm3": 5.34, "volume_Å3_per_atom": 28.58, "volume_above_vegards_law_percent": -0.1, "mean_nearest_neighbour_distances_Å": {"Cu–Te": 2.58, "Ag–Te": 2.76}}, "ground_state": {"method": "r²SCAN+rVV10", "program": "dft", "energy_above_hull_meV_per_atom": 6}, "notes_on_the_results": {"notes": ["The structure is the supercell's average, in CuAlTe2's symmetry, and the atoms lie up to 0.22 Å from its sites. A learned potential took the relaxation's first steps, and DFT finished it."]}, "run_times": {"this_property": ["r²SCAN+rVV10 single point, 4 runs (8 atoms): from 4 s (32 k-points) to 13 s (96 k-points) on 4 vCPUs (AMD EPYC), summing to 31 s.", "r²SCAN+rVV10 relaxation (8 atoms, 75 k-points, 5 steps): 21 s on 4 vCPUs (AMD EPYC).", "r²SCAN+rVV10 single point with band energies, 2 runs (8 atoms, 75 k-points): 8 s (bands at 30 k-points) and 10 s (bands at 49 k-points) on 4 vCPUs (AMD EPYC).", "r²SCAN+rVV10+SOC single point with band energies (8 atoms, 32 k-points, bands at 9 k-points): 31 s on 4 vCPUs (AMD EPYC).", "r²SCAN+rVV10+SOC single point with band energies (8 atoms, 32 k-points, with a search for the band edges over many further k-points): 13 s on 16 vCPUs (AMD EPYC).", "The learned potential PET-MAD, first guess at the structure, which DFT may not use (8 atoms): 13 s on 4 vCPUs (AMD EPYC).", "r²SCAN+rVV10 single point, 4 runs (8 atoms): from 9 s (36 k-points, spin-polarised) to 30 s (96 k-points) on 4 vCPUs (Intel Xeon), summing to 72 s.", "r²SCAN+rVV10 relaxation, 2 runs (8 atoms): 11 s (32 k-points, 4 steps) and 27 s (36 k-points, 5 steps) on 4 vCPUs (Intel Xeon).", "r²SCAN+rVV10 relaxation (96 atoms, 2×2×2 k-mesh, 5 steps): 3.8 min on 16 vCPUs (Intel Xeon).", "r²SCAN+rVV10 single point with band energies, 4 runs (8 atoms): from 5 s (36 k-points, bands at 3 k-points) to 18 s (12 k-points, bands at 4 k-points) on 4 vCPUs (Intel Xeon), summing to 54 s.", "r²SCAN+rVV10 single point with band energies (96 atoms, 1 k-point, bands at 7 k-points): 2.8 min on 16 vCPUs (Intel Xeon).", "The learned potential PET-MAD, relaxations of the shaken end members, with the choice of their supercell (96 atoms): 33 s on 4 vCPUs (Intel Xeon).", "HSE06 single point with band energies, 4 runs (8 atoms, bands at 4 k-points): from 24 s (12 k-points) to 61 s (75 k-points) on 16 vCPUs (Intel Xeon), summing to 2.9 min.", "icet and the learned potential PET-MAD, search for a special quasirandom structure, and its relaxation to start DFT from (96 atoms): 46 s on 4 vCPUs (Intel Xeon).", "r²SCAN+rVV10+SOC single point with band energies, 2 runs (8 atoms, 12 k-points, bands at 4 k-points): 50 to 53 s each on 4 vCPUs (Intel Xeon).", "HSE06 single point with unfolded bands (96 atoms, 1 k-point, bands at 3 k-points): 69 min on 32 vCPUs (Intel Xeon).", "Together these used 40 vCPU-hours.", "Of these, the runs added for a random alloy's supercell (methods run: r²SCAN+rVV10, a learned potential, HSE06, r²SCAN+rVV10+SOC) used 40 vCPU-hours.", "A calculation may also rest on runs that weren't added for it.", "Its runs, timed or not, include those on its pure end members."]}}